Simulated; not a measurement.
{"formula": "CoRu3", "space_group": "Pmmn", "property": "altermagnetism and spin splitting", "method": {"name": "r²SCAN", "program": "dft", "known_error": "Its classing of a given order agreed with a second analysis for all 137 antiferromagnets in our tests, so it is as sure as the calculated order and structure."}, "notes": ["In the calculated order, spins are opposed in half of the Co–Co pairs at 3.69 Å and in all at 4.19 Å. The real crystal's pattern can be another.", "The remaining notes are on the crystal's structure and ground state.", "r²SCAN puts the magnetic metals Cr, Fe and Co too low in energy beside many of their compounds, so one that has been made can seem unstable, most of all where that element is among its competing phases.", "r²SCAN can give a metal moments that are too large, or that the real one lacks, and can choose the wrong order."], "values": {"is_altermagnet": false, "largest_spin_moment_within_a_sphere_μB": 1.49}, "structure": {"origin_choice": 2, "cell": {"a": 4.189, "b": 5.3, "c": 4.617}, "sites": [["Co", "2a", 0.25, 0.25, 0.1615], ["Ru", "2b", 0.25, 0.75, 0.1577], ["Ru", "4e", 0.25, 0.5028, 0.6694]], "relaxed_in": "r²SCAN", "starting_structure": "a calculated one from the Alexandria database"}, "ground_state": {"method": "r²SCAN", "program": "dft", "energy_above_hull_meV_per_atom": 123, "magnetic_order": "antiferromagnetic"}, "notes_on_the_results": {"notes": ["It isn't an altermagnet, since a translation takes one spin's atoms to the other's, which makes the two spins' bands the same at every k-point. None of the orders that were searched is one."]}}